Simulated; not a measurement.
{"formula": "MnInF5", "space_group": "C2/c", "property": "band gap and magnetic moments under pressure", "method": {"name": "r²SCAN+U (U = 1.7 eV on Mn), from cells of slightly less and more volume with the shape and atoms relaxed, at 0 K", "program": "dft", "known_error": "In our tests of r²SCAN on nine mostly stiff crystals without moments, the gap's dE/d ln V was on average 1.0 eV from the measured one and its dE/dP 7 meV per GPa, though a soft crystal's error per GPa can be many times that, and those tests say nothing of a magnet's slopes."}, "notes": ["The remaining notes are on the crystal's structure and ground state.", "In our tests on five chlorides and bromides, the gap in r²SCAN with a U was up to 1.5 eV too narrow. We have tested no fluoride, whose gap may be several eV too narrow.", "r²SCAN+U can choose the wrong magnetic order, or give one to a crystal that really has none."], "caution": "Some of these results are doubtful; see the notes after them.", "values": {"gap_slope_with_pressure_meV_per_GPa": null, "gap_slope_with_log_volume_eV": null, "least_direct_gap_slope_with_log_volume_eV": null, "log_moment_slope_with_log_volume": 0.01, "hydrostatic_bulk_modulus_GPa": 65.2}, "structure": {"cell": {"a": 8.978, "b": 6.526, "c": 7.869, "beta": 116.07}, "sites": [["Mn", "4e", 0, 0.472, 0.25], ["In", "4a", 0, 0, 0], ["F", "4e", 0, 0.1211, 0.25], ["F", "8f", 0.0262, 0.3068, 0.9563], ["F", "8f", 0.2498, 0.4532, 0.3602]], "relaxed_in": "r²SCAN+U (U = 1.7 eV on Mn)", "starting_structure": "a calculated one from the Alexandria database"}, "ground_state": {"method": "r²SCAN+U", "program": "dft", "energy_above_hull_meV_per_atom": 39, "band_gap_eV": 2.64, "magnetic_order": "antiferromagnetic"}, "notes_on_the_results": {"notes": ["With 2% less and more volume (steps of 0.02 in ln V), and the shape and atoms relaxed, in the same magnetic order, the pressure changes by +1.30 and −1.31 GPa, which is a bulk modulus of 65.2 GPa. Each 1% of volume changes a by 0.41%, b by 0.35% and c by 0.33%, and the angles too.", "The r²SCAN+U gap changes by −16 meV when squeezed and by +30 meV when stretched. Those make no single slope. The squeezed side alone gives a dE/d ln V of 0.80 eV and the stretched side 1.50, and neither counts as a result.", "The least direct gap changes by −14 meV when squeezed and by +29 meV when stretched. Those make no single slope. The squeezed side alone gives a dE/d ln V of 0.72 eV and the stretched side 1.44, and neither counts as a result.", "The integral of the spin density's size, which is 0.71 μB per atom, changes by −0.02% when squeezed and by +0.04% when stretched, so d ln m/d ln V is 0.01.", "In this method a strain lowers the structure's energy, so it is mechanically unstable, and these results are for it with its symmetry kept."]}, "run_times": {"this_property": ["r²SCAN+U relaxation in a fixed cell, 9 runs (14 atoms, 192 k-points, spin-polarised): from 32 s (2 steps) to 52 s (4 steps) on 16 vCPUs (AMD EPYC), summing to 6.3 min.", "r²SCAN+U single point with band energies, 3 runs (14 atoms, 192 k-points, spin-polarised): from 21 s (bands at 46 k-points) to 28 s (bands at 60 k-points) on 16 vCPUs (AMD EPYC), summing to 75 s.", "Together these used 2.0 vCPU-hours."]}}